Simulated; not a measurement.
{"material": "ZnO with Be on 8.33% of the cation sites, stress-free", "wanted": "its permittivity, stiffness and piezoelectric constants", "series": ["ZnO with 4 X on cation sites, in a cell of 48 formula units, stress-free: the element X changes", "ZnO with n Be on cation sites, in a cell of 48 formula units, stress-free: the number n changes"], "method": "Plane-wave PAW DFT in our DFT code, at 0 K, in a neutral periodic cell of 48 formula units, Zn44Be4O48, with a smooth cutoff centred at 570 eV (510 in HSE06). Structures were searched with the learned potential PET-MAD, and relaxed on the forces of r²SCAN+rVV10. The cations are in one fixed quasi-random arrangement. The cell's a and c are relaxed, and it keeps its hexagonal shape. Values in r²SCAN, PBEsol, LDA and HSE06 are each relaxed again in that functional, on its own lattice. Gaps are between the last filled and the first empty level on four k-points that include Γ, after a search for lower electronic states. Optical permittivities and Born charges are by perturbation theory, on k-points that our DFT code refines. The ions' harmonic response, the stiffness and the Berry phases are by finite differences on a shifted 2×2×2 k-mesh, and in HSE06 on those four points.", "definitions": "Permittivities are relative and at fixed strain, stiffnesses are at fixed field, and piezoelectric constants are the proper ones. All are those of one domain, with no part from moving walls, hopping defects or a change of phase. Axis 3 is c, from a cation to the anion that it bonds along c, and the tensors are averaged about it. d33f = e33/C33 and e31f = e31 − e33·C13/C33 are a clamped film's, kt² = e33²/(e33² + ε₀·ε33·C33), and the sound speed is the longitudinal one at open circuit. The effective polar frequency is that at which one vibration with all the Born charges' strength would give the ions' part of the permittivity. The shifts are means along axis 3, for a field or a strain along it, and linearity is tested only there. Coordinations are Hoppe's effective ones.", "known_errors": ["Mean errors of r²SCAN+rVV10 against measurements at room temperature, with marks that were set beforehand: undoped wurtzites' stiffness, 5% on 15 values (mark 10%); undoped wurtzites' piezoelectric constants, 17% on 6 values (mark 20%); undoped wurtzites' static permittivity, 8% on 5 values (mark 15%); d33 in wurtzite alloys other than AlScN, 57% on 4 values (mark 30%), which misses; their gain in d33, 37% on 6 changes with doping (mark 50%); wurtzites' optical permittivity, 12% on 11 values (mark 10%) and 37% on 5 changes with doping (mark 50%), which misses.", "For ZnO and its alloys alone, the sizes were off by these amounts: static permittivity +12 to +18% (2 values); constants e +9 to +43% (3 values); constants d +71 to +122% (2 values); stiffness −19 to +14% (5 values); optical permittivity +13 to +20% (7 values).", "Most alloys' measured values are films' or resonators', and laboratories differ by up to about half, so that error may not all be the method's. Strained films, GaN's piezoelectric constants and hosts other than AlN, GaN and ZnO weren't checked against measurements.", "Against denser k-meshes, in three alloys, the semilocal permittivities, stiffnesses and e33 moved by 0.2% at most, and the shears' e by under 2%.", "In 8 polar cells VASP, along our DFT code's patterns of shifts, differed on average by 12.6% in the ions' part of ε33, 1.2% in e33 and 0.3% in C33.", "In 12 nitride alloys, the standard deviation between two or three quasi-random arrangements was 0 to 8% in e33, 1 to 12% in d33f and 0 to 5% in ε33."], "phases": {"wurtzite": {"static_permittivity_33": {"r²SCAN+rVV10": 9.44, "r²SCAN": 9.59, "PBEsol": 10.52, "LDA": 9.81, "HSE06": 9.15}, "static_permittivity_11": {"r²SCAN+rVV10": 8.62, "r²SCAN": 8.72, "PBEsol": 9.64, "LDA": 9.05, "HSE06": 8.2}, "optical_permittivity_33": {"r²SCAN+rVV10": 4.25, "r²SCAN": 4.21, "PBEsol": 4.92, "LDA": 4.76, "HSE06": 3.73}, "optical_permittivity_11": {"r²SCAN+rVV10": 4.18, "r²SCAN": 4.14, "PBEsol": 4.83, "LDA": 4.67, "HSE06": 3.66}, "e33_C_per_m2": {"r²SCAN+rVV10": 1.29, "r²SCAN": 1.22, "PBEsol": 1.2, "LDA": 1.27, "HSE06": 1.12}, "e31_C_per_m2": {"r²SCAN+rVV10": -0.65, "r²SCAN": -0.62, "PBEsol": -0.63, "LDA": -0.67, "HSE06": -0.55}, "e15_C_per_m2": {"r²SCAN+rVV10": -0.51, "r²SCAN": -0.48, "PBEsol": -0.48, "LDA": -0.52, "HSE06": -0.42}, "d33_pm_per_V": {"r²SCAN+rVV10": 11.0, "r²SCAN": 10.2, "PBEsol": 10.4, "LDA": 10.3, "HSE06": 8.9}, "d31_pm_per_V": {"r²SCAN+rVV10": -5.5, "r²SCAN": -5.1, "PBEsol": -5.3, "LDA": -5.2, "HSE06": -4.3}, "d15_pm_per_V": {"r²SCAN+rVV10": -12.5, "r²SCAN": -11.3, "PBEsol": -12.0, "LDA": -12.3, "HSE06": -8.9}, "d33f_pm_per_V": {"r²SCAN+rVV10": 5.48, "r²SCAN": 5.24, "PBEsol": 5.29, "LDA": 5.1, "HSE06": 4.88}, "e31f_C_per_m2": {"r²SCAN+rVV10": -1.3, "r²SCAN": -1.21, "PBEsol": -1.21, "LDA": -1.3, "HSE06": -1.07}, "thickness_coupling_kt2_percent": {"r²SCAN+rVV10": 7.8, "r²SCAN": 7.0, "PBEsol": 6.4, "LDA": 6.9, "HSE06": 6.3}, "C33_GPa": {"r²SCAN+rVV10": 234, "r²SCAN": 232, "PBEsol": 227, "LDA": 250, "HSE06": 230}, "C11_GPa": {"r²SCAN+rVV10": 221, "r²SCAN": 219, "PBEsol": 212, "LDA": 230, "HSE06": 222}, "C12_GPa": {"r²SCAN+rVV10": 133, "r²SCAN": 128, "PBEsol": 124, "LDA": 138, "HSE06": 121}, "C13_GPa": {"r²SCAN+rVV10": 118, "r²SCAN": 113, "PBEsol": 110, "LDA": 123, "HSE06": 105}, "C44_GPa": {"r²SCAN+rVV10": 41, "r²SCAN": 43, "PBEsol": 40, "LDA": 42, "HSE06": 47}, "sound_speed_along_c_km_per_s": {"r²SCAN+rVV10": 6.69, "r²SCAN": 6.66, "PBEsol": 6.56, "LDA": 6.77, "HSE06": 6.63}, "gap_eV": {"r²SCAN+rVV10": 1.47, "r²SCAN": 1.51, "PBEsol": 0.97, "LDA": 1.07, "HSE06": 2.78}, "lattice_constants_A": {"r²SCAN+rVV10": [3.178, 5.122], "r²SCAN": [3.188, 5.138], "PBEsol": [3.182, 5.139], "LDA": [3.141, 5.081], "HSE06": [3.2, 5.144]}, "what_explains_them_in_r²SCAN+rVV10": {"c_over_a": 1.612, "mean_u": 0.3795, "least_and_most_buckling_of_a_column_A": [0.58, 0.76], "volume_per_cation_site_A3": 22.4, "density_g_per_cm3": 5.683, "by_element": {"Zn": {"coordination": 4.0, "bond_A": 1.964, "bader_charge_e": 1.29, "born_charge_11_33_e": [2.07, 2.12], "shift_against_O_pm_per_MV_per_cm": 0.31, "shift_against_O_pm_per_percent_of_strain": 1.39}, "Be": {"coordination": 4.0, "bond_A": 1.689, "bader_charge_e": 1.77, "born_charge_11_33_e": [1.96, 1.99], "shift_against_O_pm_per_MV_per_cm": 0.22, "shift_against_O_pm_per_percent_of_strain": 0.19}, "O": {"coordination": 3.8, "bond_A": 1.921, "bader_charge_e": -1.33, "born_charge_11_33_e": [-2.06, -2.11]}}, "effective_polar_frequency_11_33_per_cm": [422, 401], "ions'_part_of_the_permittivity_33": {"linear": 5.19, "between fields of ±1 MV/cm": 5.19}, "with_the_ions_clamped": {"e33_C_per_m2": -0.67, "C33_GPa": 326}, "ions'_part_of_e33_C_per_m2": {"linear": 1.96, "between strains of ±0.5%": 1.96}}}}, "changes": {"from": "ZnO, stress-free", "the wurtzite phase's static permittivity along c": {"r²SCAN+rVV10": -0.08, "r²SCAN": -0.06, "PBEsol": -0.34, "LDA": -0.3, "HSE06": 0.11, "methods_agree_on_the_sign": "no"}, "the wurtzite phase's e33, in C/m²": {"r²SCAN+rVV10": -0.04, "r²SCAN": -0.04, "PBEsol": -0.05, "LDA": -0.05, "HSE06": -0.04, "methods_agree_on_the_sign": "yes"}, "the wurtzite phase's d33 with its plane clamped, in pm/V": {"r²SCAN+rVV10": -0.47, "r²SCAN": -0.47, "PBEsol": -0.46, "LDA": -0.41, "HSE06": -0.42, "methods_agree_on_the_sign": "yes"}, "the wurtzite phase's thickness coupling kt², in %": {"r²SCAN+rVV10": -0.8, "r²SCAN": -0.8, "PBEsol": -0.5, "LDA": -0.6, "HSE06": -0.8, "methods_agree_on_the_sign": "yes"}, "the wurtzite phase's C33, in GPa": {"r²SCAN+rVV10": 11, "r²SCAN": 11, "PBEsol": 10, "LDA": 11, "HSE06": 11, "methods_agree_on_the_sign": "yes"}}, "r²SCAN+rVV10_structure_of_the_wurtzite_phase": {"cell_A": [[9.535, 0.0, 0.0], [0.0, 11.01, 0.0], [0.0, 0.0, 10.245]], "fractional_positions": {"Zn": "0.0008 0.9968 0.0007; 0.1689 0.2509 0.0019; 0.9982 0.1664 0.2479; 0.1730 0.4180 0.2590; 0.0064 0.9989 0.4996; 0.1750 0.2477 0.4976; 0.0000 0.1657 0.7515; 0.1762 0.4180 0.7408; 0.0014 0.4988 0.0006; 0.1704 0.7507 0.0017; 0.9958 0.6686 0.2485; 0.1717 0.9184 0.2594; 0.0091 0.5013 0.4999; 0.1769 0.7488 0.5001; 0.9993 0.6685 0.7528; 0.1741 0.9172 0.7430; 0.3344 0.0010 0.9988; 0.4976 0.2590 0.9928; 0.3394 0.1638 0.2556; 0.5002 0.4248 0.2545; 0.4919 0.2543 0.5043; 0.3379 0.1675 0.7431; 0.3358 0.4983 0.9910; 0.5007 0.7492 0.0090; 0.3387 0.6610 0.2573; 0.4999 0.9116 0.2569; 0.4967 0.7473 0.4920; 0.3394 0.6557 0.7437; 0.4960 0.9153 0.7445; 0.6638 0.0007 0.9995; 0.8326 0.2522 0.0004; 0.6640 0.1694 0.2494; 0.8279 0.4262 0.2510; 0.6579 0.0022 0.4997; 0.8338 0.2526 0.4996; 0.6617 0.1739 0.7492; 0.8261 0.4201 0.7489; 0.6573 0.5008 0.0011; 0.8277 0.7470 0.0078; 0.8283 0.9105 0.2513; 0.6556 0.5025 0.4990; 0.8283 0.7468 0.4945; 0.6616 0.6595 0.7489; 0.8296 0.9141 0.7494", "Be": "0.3356 0.9990 0.5026; 0.4987 0.4176 0.7415; 0.3394 0.4953 0.5055; 0.6643 0.6660 0.2527", "O": "0.9993 0.9945 0.1941; 0.1708 0.2496 0.1949; 0.0025 0.1685 0.4393; 0.1919 0.4237 0.4530; 0.9996 0.9971 0.6908; 0.1666 0.2484 0.6880; 0.0001 0.1660 0.9439; 0.1665 0.4161 0.9331; 0.0042 0.4989 0.1933; 0.1714 0.7499 0.1956; 0.0043 0.6708 0.4398; 0.1907 0.9241 0.4516; 0.0000 0.4998 0.6914; 0.1711 0.7459 0.6913; 0.9989 0.6689 0.9453; 0.1687 0.9169 0.9351; 0.3373 0.9979 0.1882; 0.4990 0.2582 0.1864; 0.3373 0.1441 0.4481; 0.4776 0.4240 0.4442; 0.3363 0.0031 0.6659; 0.4989 0.2726 0.6956; 0.3343 0.1669 0.9347; 0.4988 0.4205 0.9083; 0.3336 0.4997 0.1806; 0.5183 0.7394 0.2027; 0.3347 0.6401 0.4504; 0.4781 0.9230 0.4487; 0.3548 0.4882 0.6731; 0.5010 0.7487 0.6823; 0.3362 0.6675 0.9361; 0.4989 0.9136 0.9366; 0.6636 0.0003 0.1922; 0.8316 0.2563 0.1924; 0.6613 0.1722 0.4412; 0.8320 0.4234 0.4434; 0.6641 0.0047 0.6911; 0.8338 0.2515 0.6906; 0.6645 0.1686 0.9409; 0.8287 0.4205 0.9418; 0.6626 0.5221 0.1955; 0.8101 0.7376 0.2006; 0.6632 0.6660 0.4165; 0.8311 0.9191 0.4429; 0.6441 0.4891 0.6911; 0.8283 0.7452 0.6862; 0.6638 0.6666 0.9377; 0.8315 0.9138 0.9423"}}, "run_times": ["one phase's search with PET-MAD, and its r²SCAN+rVV10 relaxations in our DFT code, 2 runs (96 atoms): 80 to 109 s each on 8 vCPUs (AMD EPYC).", "r²SCAN+rVV10 relaxations and responses to fields and strains, for 1 phase, in our DFT code (96 atoms): 7,532 s on 16 vCPUs (AMD EPYC 9755).", "the phases relaxed again in r²SCAN, in our DFT code, with steps from PET-MAD (96 atoms): 100 s on 8 vCPUs (Intel Xeon).", "r²SCAN relaxations and responses to fields and strains, for 1 phase, in our DFT code (96 atoms): 1,914 s on 16 vCPUs (AMD EPYC).", "the phases relaxed again in PBEsol, in our DFT code, with steps from PET-MAD (96 atoms): 50 s on 8 vCPUs (AMD EPYC).", "PBEsol relaxations and responses to fields and strains, for 1 phase, in our DFT code (96 atoms): 4,453 s on 16 vCPUs (AMD EPYC 9755).", "the phases relaxed again in LDA, in our DFT code, with steps from PET-MAD (96 atoms): 154 s on 8 vCPUs (Intel Xeon).", "LDA relaxations and responses to fields and strains, for 1 phase, in our DFT code (96 atoms): 2,303 s on 16 vCPUs (AMD EPYC).", "HSE06 relaxations and responses to fields and strains, for 1 phase, in our DFT code (96 atoms): 12,197 s on 16 vCPUs (Intel Xeon)."]}